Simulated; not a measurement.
{"formula": "AuInAl", "space_group": "P4/nmm", "property": "Bader charges", "method": {"name": "r²SCAN, with Bader's analysis of the density", "program": "our DFT code", "known_error": "In our tests on over 100 crystals, our DFT code's and VASP's mean charges of an element differed by 0.01 e in the median, and by about 0.3 e at most, in perchlorates, where our DFT code's match a calculation with all the electrons."}, "notes": ["A Bader charge is not an oxidation state: in a salt it's usually smaller, and in an alloy it also counts how the atoms share the space.", "Our own script averages the atoms' charges, and gives any maximum of the density on a bond between two like atoms of a non-metal or metalloid to those atoms.", "Electrons between the atoms, as in an electride, count as an atom's unless the density has a maximum there.", "The values leave out spin–orbit coupling."], "values": {"mean_charges_e": {"Au": -2.34, "In": 0.47, "Al": 1.87}, "mean_basin_volumes_Å3": {"Au": 32.2, "In": 21.3, "Al": 8.3}}, "structure": {"origin_choice": 2, "cell": {"a": 4.422, "c": 6.325}, "sites": [["Au", "2c", 0.25, 0.25, 0.2855], ["In", "2a", 0.75, 0.25, 0], ["Al", "2b", 0.75, 0.25, 0.5]], "relaxed_in": "r²SCAN", "starting_structure": "a calculated one from the Open Quantum Materials Database"}, "ground_state": {"method": "r²SCAN", "program": "our DFT code", "energy_above_hull_meV_per_atom": 22, "magnetic_order": "none"}, "run_times": {"this_property": ["Our DFT code, r²SCAN single point with Bader charges (6 atoms, 720 k-points): 16 s on 4 vCPUs (AMD EPYC)."]}}